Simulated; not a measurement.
{"step": "Mo(NH2)Br2* + H* → Mo(NH2)Br* + HBr*", "face": "β-Mo₂N(001)", "about": "Part of a network of reactions for the thermal atomic layer deposition of Mo2N on itself. The slab was cut from the crystal at rev-vdW-DF2's lattice (a = 4.244, c = 7.987 Å), and is 10.3 Å thick, with its lowest 67% of atoms held and Mo and N outermost. In rev-vdW-DF2 it had the lowest surface energy of 12 endings with the film's own formula, of 8 low-index faces that aren't polar, each in its smallest cell. In rev-vdW-DF2's tests of this slab with Cl, CO and an adatom, a finer k-mesh than the energies' moved an energy of adsorption by up to 0.03 eV (1.3%), a wider cell (where the site was the same) by 0.01 eV (0.4%), and more held layers by 0.01 eV (0.6%), where the percentages are of those energies' mean size. In rev-vdW-DF2 3.5% of the bulk crystal's phonon modes are imaginary, down to 125i cm⁻¹, so it may distort, though this slab didn't. By that functional's static energies this ending would take up more N wherever the film is stable, so a lone fragment here binds to a face that would probably be partly covered. Vibrations are taken on a rigid slab, so by the reduced mass the stretch of a bond to one of its N, other than H's, can be a quarter or more too low. The film is taken to be this form of the crystal, though it may grow in another, or be amorphous.", "method": "Plane-wave PAW DFT in our DFT code. rev-vdW-DF2 made the structures and vibrations, from starts that learned potentials proposed, and r²SCAN+rVV10, optB88-vdW and RPBE are single points on those structures. optB88-vdW is close kin to rev-vdW-DF2, so their agreement shows little, and RPBE has no dispersion, so it binds large fragments too weakly. A star marks what is adsorbed. Each fragment is alone in its cell on a clean face, where a film that grows is crowded and rough. Energies are electronic, with no zero-point energy unless they say so. The slab is Mo72N36, with its lowest 72 atoms held, in a cell of 1.08 nm² by 25 Å, with a dipole correction. Its k-mesh is 2×2 shifted for structures and 3×3 shifted for energies, which are extrapolated from a Gaussian smearing of 0.2 eV. Each energy had a search for lower electronic states. rev-vdW-DF2's also tested for a magnet, and the other methods have spin only where it found one. Wavenumbers are with the slab held still, so by the reduced mass the stretch of a bond to one of its atoms is too low, by up to about half where that atom is much the lighter. Reactants and products are each at their lowest found, and apart, from runs that aren't among those timed here. Atoms count as bonded within 1.22 times the sum of their covalent radii plus 0.1 Å, and hollows of different stacking aren't told apart.", "search": "The learned potential PET-MAD began 36 scans and 80 guesses with the bonds half made, and refined the lowest. DFT tried 1 of the lowest paths, and a lower one may exist. Moves between sites and conformers are taken to be faster than the step. One calculator jumped between all these structures, which is the likely cause of any warning on its trajectory's energy.", "known_errors": ["Against 15 barriers of small molecules on Ru, Rh, Ir and NiAl, derived from measurements (three are those of functionals that match molecular beams, one of them RPBE), the mean absolute error was 0.41 eV (46% of the mean size) in rev-vdW-DF2, 0.50 (55%) in r²SCAN+rVV10, 0.35 (39%) in optB88-vdW and 0.16 (18%) in RPBE. On average rev-vdW-DF2 put the 7 from the gas 0.56 eV (77%) too low, the 5 splittings on the surface 0.29 eV (31%) too low and the 3 recombinations 0.28 eV (22%) too high. In rev-vdW-DF2, 29 differences between them of over 0.2 eV (0.87 on average) were 58% off, and 86% had the right sign. So rev-vdW-DF2 missed our pass mark (0.2 eV and 25%, with differences under 50% off and 85% right in sign). RPBE met it. Trends between faces are barely tested. No measured case had a halogen, a precursor or a large ligand, or was on Mo or a silicide.", "In all 26 whole reactions that were checked against tabulated enthalpies (of metal halides, carbonyls and RuO₄), all four methods put the way from the gaseous precursor to the film too far uphill, by a mean 1.6 to 1.9 eV a molecule (47% to 57% of the mean size). Their spread doesn't show this error, and how it's shared among the steps is unknown.", "A random 162 steps were searched again on PET-MAD alone, about three times as hard and from another seed. In rev-vdW-DF2 its top was over 0.1 eV lower (about 14% of a typical barrier) in 24, and that much higher in 11. Only 10 of the lower ones were converged saddles that lead to the products, and those were at most 0.5 eV lower.", "As a test of the program alone, VASP made r²SCAN+rVV10 single points on the same structures for 1099 steps of smaller fragments without spin. Its barriers differed from our DFT code's by a mean 0.004 eV (0.6% of their mean size), and by at most 0.03."], "outcome": "On the lowest proposed path DFT found no saddle, and its products relaxed straight back to the reactants. The path may rise further, so the barrier is a lower bound for it. The top is no stationary point: DFT relaxed it with its reacting coordinates held where PET-MAD's path was highest, and with springs on any other bond within the adsorbate that was about to part.", "top_above_the_reactants_eV": {"r²SCAN+rVV10": 2.38, "optB88-vdW": 2.28, "RPBE": 2.14}, "reaction_energy_eV": {"rev-vdW-DF2": 1.63, "r²SCAN+rVV10": 1.86, "optB88-vdW": 1.59, "RPBE": 1.28, "range": "0.58 eV, 36% of their mean size (0.27 eV without RPBE)", "signs": "agree"}, "rates": {"about": "By transition-state theory, at kT/h over the highest in free energy of the top and the two sides, with no tunnelling, diffusion or count of equivalent paths. Where two fragments meet, a constant is per site, and is to be multiplied by both coverages. The adsorbate's atoms vibrate harmonically on a rigid slab, with imaginary modes and those under 50 cm⁻¹ raised to that, which understates the entropy of what is loosely bound.", "°C": [200, 300, 400], "forward": {"rev-vdW-DF2_zero_point_change_to_the_top_eV": -0.02, "rev-vdW-DF2_prefactor_over_the_top_at_300_°C_per_s": "3.0e+13", "log10_rate_constant_per_s": {"rev-vdW-DF2": [-11.0, -6.7, -3.6], "r²SCAN+rVV10": [-11.7, -7.2, -4.1], "optB88-vdW": [-10.6, -6.4, -3.4], "RPBE": [-9.2, -5.2, -2.4], "range": [2.5, 2.0, 1.7], "range_without_RPBE": [1.1, 0.8, 0.7]}}, "backward": {"rev-vdW-DF2_zero_point_change_to_the_top_eV": -0.06, "rev-vdW-DF2_prefactor_over_the_top_at_300_°C_per_s": "6.9e+12", "log10_rate_constant_per_s": {"rev-vdW-DF2": [6.2, 7.4, 8.2], "r²SCAN+rVV10": [7.9, 8.8, 9.4], "optB88-vdW": [6.1, 7.3, 8.1], "RPBE": [4.3, 5.8, 6.9], "range": [3.6, 3.0, 2.5], "range_without_RPBE": [1.8, 1.5, 1.3]}}}, "in_rev-vdW-DF2": {"apart": {"Mo(NH2)Br2*": "Mo to 3 Mo and 1 N; Br to 2 Mo; Br to 1 Mo; N to 1 Mo", "H*": "H to 4 Mo", "Mo(NH2)Br*": "Mo to 4 Mo; Br to 1 Mo; N to 1 Mo", "HBr*": "Br to 1 Mo"}, "along_the_path": {"before": {"eV_against_the_top_on_the_structures_mesh": -2.25, "parting_Mo1–Br3_Å": 2.72, "forming_Br3–H7_Å": 3.5, "bonded": "Mo to 3 Mo and 1 N; Br to 1 Mo; Br to 2 Mo; N to 1 Mo; H to 2 Mo"}, "top": {"eV_against_the_top_on_the_structures_mesh": 0.0, "parting_Mo1–Br3_Å": 4.56, "forming_Br3–H7_Å": 1.53, "bonded": "Mo to 3 Mo and 1 N; Br to 1 Mo (×2); N to 1 Mo; H to 1 Mo"}}, "at_the_top": {"bonds_to_the_slab_Å": {"Mo1–N(s)": [2.09], "Mo1–Mo(s)": [2.22, 2.94, 2.96], "Br2–Mo(s)": [2.77], "Br3–Mo(s)": [2.81], "N4–Mo(s)": [2.14], "H7–Mo(s)": [2.09]}, "own_bonds_Å": {"Mo1–Br2": 2.81, "Mo1–N4": 2.15, "N4–H5": 1.02, "N4–H6": 1.03, "Br3–H7": 1.53}, "bader_charge_e": -0.6, "bader_charges_e": {"Mo1": 0.74, "Br2": -0.57, "Br3": -0.3, "N4": -1.19, "H5": 0.36, "H6": 0.36, "H7": -0.01}, "work_function_eV": {"clean": 4.15, "with_it": 4.15}, "d_band_centre_of_the_bonded_atoms_when_clean_eV": -0.33, "largest_move_of_a_slab_atom_Å": 0.3, "wavenumbers_cm-1": "438i 41i 53 68 77 80 96 123 158 214 243 347 419 479 613 740 760 1427 1487 3303 3404"}}, "doubts": ["Some of these results are doubtful; see the notes after them."], "notes_on_the_results": {"doubts": ["Mo(NH2)Br* had the program's warning on its electronic state: density in vacuum."]}, "run_times": ["a search for a fragment's poses with the learned potential PET-MAD (114 atoms): 527 s on 16 vCPUs (AMD EPYC).", "a search for a step's saddles with the learned potential PET-MAD (115 atoms): 2,806 s on 16 vCPUs (AMD EPYC).", "rev-vdW-DF2 search for a saddle and its ends in our DFT code, with the learned potential PET-MAD choosing the steps (115 atoms): 2,091 s on 16 vCPUs (Intel Xeon).", "rev-vdW-DF2 relaxation of a slab in our DFT code (108 atoms): 56 s on 16 vCPUs (AMD EPYC).", "rev-vdW-DF2 single point on a slab in our DFT code, with a search for lower electronic states, 3 runs (108 to 115 atoms): 35 to 569 s each on 16 vCPUs (AMD EPYC, Intel Xeon).", "r²SCAN+rVV10 single point on a slab in our DFT code, with a search for lower electronic states, 2 runs (108 to 115 atoms): 259 to 332 s each on 16 vCPUs (AMD EPYC, Intel Xeon).", "optB88-vdW single point on a slab in our DFT code, with a search for lower electronic states, 2 runs (108 to 115 atoms): 247 to 272 s each on 16 vCPUs (Intel Xeon).", "RPBE single point on a slab in our DFT code, with a search for lower electronic states, 2 runs (108 to 115 atoms): 89 to 180 s each on 16 vCPUs (Intel Xeon).", "rev-vdW-DF2 force constants of an adsorbate by finite differences in our DFT code, 2 runs (115 atoms): 862 to 1,606 s each on 16 vCPUs (Intel Xeon)."]}